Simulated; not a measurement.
{"formula": "Y2ScRh3", "space_group": "P4/mmm", "property": "orbital make-up of the electronic states", "method": {"name": "r²SCAN, with Löwdin's projections of the states", "program": "our DFT code", "known_error": "In our tests on 61 crystals, our DFT code and VASP agreed within 0.05 eV on a centre and 1 point on a share nine times in ten, but another choice of orbitals often changes a share by 10 to 60% of itself, and typically moves a centre by 0.1 eV, or by 0.3 for an early metal's d and 0.7 for a metal's p."}, "notes": ["Our DFT code projects the states on free atoms' orbitals, made orthogonal by Löwdin's method, and our own script averages over energy, so counts and shares are approximate.", "A shell's centre is the mean energy of the middle 80% of its filled states, over all its element's atoms, and its marks are the means around their 10% and 90% points. Its count includes its share of the bonds, so a formally empty shell has one too.", "Energies are from the Fermi level, and states are counted down to −12 eV, or −17 for Y 4d and Sc 3d. A shell may have gaps between its marks, so its centre is a mean and needn't be a level. Weight in a distant band can pull a mark far out, and the centre too.", "Densities of states are of both spins, and are converged to about 5%, except beside narrow peaks and in dips. Those at the Fermi level are averaged over about 0.1 eV, so beside a steep edge they take in its tail.", "The rest of the states lies in shells that aren't named, such as most elements' outer s, or in no orbital, as between the atoms. Most metals' empty p shells aren't projected on, so their neighbours' counts and shares take in part of that weight.", "The d shells of Y and Sc are wide enough to take in part of the neighbours' states, so their weight in the filled states and at the Fermi level can be too high."], "values": {"filled_shells": {"Y 4d": {"electrons_per_atom": 2.0, "centre_eV": -2.62, "lower_mark_eV": -3.9, "upper_mark_eV": -0.7}, "Sc 3d": {"electrons_per_atom": 1.7, "centre_eV": -2.58, "lower_mark_eV": -3.9, "upper_mark_eV": -0.7}, "Rh 4d": {"electrons_per_atom": 8.4, "centre_eV": -2.62, "lower_mark_eV": -3.7, "upper_mark_eV": -1.5}}, "states_at_the_fermi_level_per_eV_per_atom": 0.39, "mean_states_per_eV_per_atom_in_ranges_from_the_fermi_level": {"−1.5 to 0 eV": 0.45, "−0.3 to 0 eV": 0.31, "0 to 0.3 eV": 0.46, "0 to 1.5 eV": 0.69}, "shares_at_the_fermi_level_percent": {"Rh 4d": 45, "Y 4d": 24, "Sc 3d": 11, "the rest": 19}, "states_at_the_fermi_level_per_eV_per_atom_of_its_element": {"Y 4d": 0.28, "Sc 3d": 0.26, "Rh 4d": 0.35}}, "structure": {"cell": {"a": 3.324, "c": 10.198}, "sites": [["Y", "2g", 0, 0, 0.3277], ["Sc", "1a", 0, 0, 0], ["Rh", "1d", 0.5, 0.5, 0.5], ["Rh", "2h", 0.5, 0.5, 0.1512]], "relaxed_in": "r²SCAN", "starting_structure": "a calculated one from the Alexandria database"}, "ground_state": {"method": "r²SCAN", "program": "our DFT code", "energy_above_hull_meV_per_atom": 25, "magnetic_order": "none"}, "notes_on_the_results": {"notes": ["Within 1.5 eV of the Fermi level the density of states, per eV and atom and averaged over about 0.1 eV, is highest (1.00) at the upper end of that range. Within 1.5 eV of the Fermi level it is lowest (0.30) at −0.30 eV."]}, "run_times": {"this_property": ["Our DFT code, r²SCAN single point with density of states (6 atoms, 484 k-points, 2,800-point k-mesh for the density of states): 38 s on 4 vCPUs (AMD EPYC)."]}}